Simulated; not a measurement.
{"formula": "HfRh6Al5", "space_group": "Cmmm", "property": "electric field gradients and quadrupole couplings", "method": {"name": "r²SCAN", "program": "dft", "known_error": "In our tests on 74 crystals, 83 quadrupole couplings of various elements lay typically 10% from the measured ones, and within 25% four times in five, though small ones can be far off."}, "notes": ["The gradients are for atoms at rest. Vzz is the tensor's principal value of largest size. A coupling is the size of eQVzz/h, for the isotope's tabulated quadrupole moment Q (Stone, IAEA, INDC(NDS)-0833, 2021). A site's number counts its element's sites in the structure's order.", "Spin–orbit coupling is left out, which can move the gradients at and beside Hf. In our tests it moved some heavy elements' by next to nothing, and Bi's in Bi₂Se₃ by over half."], "caution": "Some of these results are doubtful; see the notes after them.", "structure": {"cell": {"a": 4.224, "b": 12.668, "c": 6.256}, "sites": [["Hf", "2a", 0, 0, 0], ["Rh", "4l", 0, 0.5, 0.2612], ["Rh", "8n", 0, 0.1692, 0.2563], ["Al", "2d", 0, 0, 0.5], ["Al", "4i", 0, 0.3295, 0], ["Al", "4j", 0, 0.3345, 0.5]], "relaxed_in": "r²SCAN", "starting_structure": "a calculated one from the Alexandria database"}, "values": {"sites": {"Hf": {"Vzz_1e21_V_per_m2": 1.11, "asymmetry": 0.12, "isotope": "177Hf", "quadrupole_coupling_size_MHz": 90.1, "highest_NQR_line_MHz": 19.3}, "Rh1": {"Vzz_1e21_V_per_m2": -2.76, "asymmetry": 0.9}, "Rh2": {"Vzz_1e21_V_per_m2": 3.55, "asymmetry": 0.45}, "Al1": {"Vzz_1e21_V_per_m2": -0.8, "asymmetry": 0.63, "Vzz_axis": "along c", "isotope": "27Al", "quadrupole_coupling_size_MHz": 2.82, "highest_NQR_line_MHz": 0.795}, "Al2": {"Vzz_1e21_V_per_m2": 0.11, "asymmetry": 0.64, "Vzz_axis": "along c", "isotope": "27Al", "quadrupole_coupling_size_MHz": 0.373, "highest_NQR_line_MHz": 0.105}, "Al3": {"Vzz_1e21_V_per_m2": 0.25, "asymmetry": 0.61, "Vzz_axis": "along a", "isotope": "27Al", "quadrupole_coupling_size_MHz": 0.903, "highest_NQR_line_MHz": 0.255}}}, "ground_state": {"method": "r²SCAN", "program": "dft", "energy_above_hull_meV_per_atom": 23, "magnetic_order": "none"}, "notes_on_the_results": {"notes": ["At Al2, a coarser mesh of k-points changes the gradient by 8%.", "By Löwdin's projections, Al1's p orbital along the axis of Vzz holds 0.81 electrons, and the two across it 0.70 each on average; Al2's p orbital along the axis of Vzz holds 0.73 electrons, and the two across it 0.75 each on average; Al3's p orbital along the axis of Vzz holds 0.72 electrons, and the two across it 0.74 each on average. These counts move charge from anions to cations, so they compare only between sites with like neighbours, and to about 0.03 electron. In our tests an imbalance of under 0.2 electron followed the gradient poorly.", "At Hf, Rh1 and Rh2, a coarser mesh of k-points may change the gradient by up to a quarter, or by 0.04 × 10²¹ V/m² where it is small.", "Where the asymmetry is near 1, Vzz's sign and axis say little."]}, "run_times": {"this_property": ["r²SCAN single point with electric field gradients (12 atoms, 1,050 k-points): 12 s on 16 vCPUs (AMD EPYC).", "r²SCAN single point with electric field gradients (12 atoms, 540 k-points): 27 s on 4 vCPUs (AMD EPYC).", "r²SCAN single point (12 atoms, 540 k-points): 40 s on 4 vCPUs (AMD EPYC).", "Together these used 7.7 vCPU-minutes."]}}